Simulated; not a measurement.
{"formula": "Zn3Po2Se", "space_group": "Cc", "property": "relaxed structure and formation energy", "method": {"name": "r²SCAN+rVV10", "program": "our DFT code", "known_error": "On compounds with a large volume per atom in our tests, it missed measured formation enthalpies by 0.06 eV per atom and volumes by 1.7% on average."}, "notes": ["A learned potential took the relaxation's first steps, and DFT finished it. No distortion of lower symmetry was looked for, except any that an order of spins or orbitals brings, so the crystal may be unstable against one.", "The hull is built from a list of measured and predicted phases of these elements, in the same method. Most of those were relaxed by a learned potential and then loosely by DFT, which in a few left the potential's cell as it was.", "Without spin–orbit coupling, which lowers free atoms of Tl, Pb, Bi and Po, the cohesive energy is too high.", "The density takes Po's mass number as 209.", "A label such as Zn1 counts that element's sites, in the structure's order.", "Our list of phases has no other structure of this formula, so none was compared.", "Nearly all the compounds of Po from which the hull is built are copies of like elements' compounds, so a missing competing phase is likelier than usual.", "Polonium has no stable isotope, so this crystal is radioactive.", "Without spin–orbit coupling, the gap in r²SCAN+rVV10 of a compound of Pb, Bi or Po can be far wider than the real one, as it is in PbTe and Bi₂Te₃.", "With spin–orbit coupling a gap in r²SCAN+rVV10 is usually too narrow, so it needn't be nearer the real one than the gap without."], "caution": "Some of these results are doubtful; see the notes after them.", "values": {"formation_energy_eV_per_atom": -0.434, "energy_above_hull_meV_per_atom": 23, "cohesive_energy_eV_per_atom": 2.54, "band_gap_eV": 0.54, "gap_is_direct": true, "least_direct_gap_eV": 0.54, "density_g_per_cm3": 6.88, "volume_Å3_per_atom": 27.89, "magnetic_order": "none", "formation_energy_with_spin_orbit_eV_per_atom": -0.364, "band_gap_with_spin_orbit_eV": 0.0, "states_at_fermi_level_with_spin_orbit_per_eV_per_atom": 0.004, "dimensions_of_bonding": 3, "is_polar": true, "nearest_neighbours_Å": {"Zn–Se": 2.46, "Zn–Po": 2.7}, "neighbours": {"Zn1": "2 Se at 2.47 and 2.49 Å and 2 Po at 2.72 and 2.74 Å", "Zn2": "1 Se at 2.46 Å and 3 Po (2 at 2.70 and 1 at 2.71 Å)", "Zn3": "1 Se at 2.46 Å and 3 Po (1 at 2.70, 1 at 2.71 and 1 at 2.72 Å)", "Po1": "4 Zn (1 at 2.70, 2 at 2.71 and 1 at 2.74 Å) [tetrahedron, angles 104 to 115°]", "Po2": "4 Zn (2 at 2.70 and 2 at 2.72 Å) [tetrahedron]", "Se": "4 Zn (2 at 2.46, 1 at 2.47 and 1 at 2.49 Å) [SeZn₄ tetrahedron, angles 106 to 113°]"}, "shortest_distances_of_other_pairs_Å": {"Zn–Zn": 3.94}, "lowest_mixture_of_other_formulas": [{"formula": "ZnPo", "space_group": "F-43m", "share_of_atoms": 0.667, "formation_energy_eV_per_atom": -0.272}, {"formula": "ZnSe", "space_group": "F-43m", "share_of_atoms": 0.333, "formation_energy_eV_per_atom": -0.828, "structure_is_from": "the Materials Project"}], "energy_above_that_mixture_meV_per_atom": 23}, "structure": {"cell": {"a": 7.427, "b": 12.878, "c": 7.416, "beta": 109.31}, "sites": [["Zn", "4a", 0, 0.0719, 0], ["Zn", "4a", 0.0077, 0.2339, 0.5279], ["Zn", "4a", 0.0404, 0.4176, 0.0291], ["Po", "4a", 0.3893, 0.0861, 0.1429], ["Po", "4a", 0.3914, 0.2535, 0.643], ["Se", "4a", 0.3911, 0.4222, 0.1447]], "relaxed_in": "r²SCAN+rVV10", "before_relaxation": {"source": "a guess, made by putting other elements into another crystal's structure, with its cell estimated from like compounds, by learned potentials and a fit to DFT's volumes", "space_group": "Cc", "cell": {"a": 7.475, "b": 12.939, "c": 7.456, "beta": 109.36}, "sites": [["Zn", "4a", 0, 0.0731, 0], ["Zn", "4a", 0.0052, 0.234, 0.5264], ["Zn", "4a", 0.0357, 0.4175, 0.0279], ["Po", "4a", 0.3875, 0.0863, 0.1421], ["Po", "4a", 0.3881, 0.2535, 0.6419], ["Se", "4a", 0.3876, 0.423, 0.1426]]}}, "notes_on_the_results": {"notes": ["The values with spin–orbit coupling rest on a further run, with no atom moved. All the others leave it out. In our tests on six compounds, our DFT code and VASP differed by 0.01 eV per atom on average in the coupling's effect on the formation energy. The states at the Fermi level that it has with the coupling are averaged over about 0.1 eV, and the mesh of k-points doesn't resolve so few.", "With a gap as narrow as this crystal's, r²SCAN+rVV10 can put the wrong valley lowest, as it does in Ge.", "The formation energy is relative to hcp Zn, simple cubic Po and trigonal Se.", "The relaxed crystal is itself among the listed phases, one built by analogy with a form of Zn₃Te₂Se.", "No moments survive from a start with parallel spins.", "The band gap is direct, at Γ.", "With spin–orbit coupling any gap is at most 0.02 eV."]}, "run_times": {"relaxation_and_ground_state": ["The learned potential PET-MAD, first guess at the structure, which DFT may not use (12 atoms): 13 s on 4 vCPUs (Intel Xeon).", "Our DFT code, r²SCAN+rVV10 single point, 2 runs (12 atoms): 61 s (36 k-points) and 2.2 min (3×3×3 k-mesh, spin-polarised) on 4 vCPUs (Intel Xeon).", "Our DFT code, r²SCAN+rVV10 single point, 2 runs (12 atoms): 28 s (5×5×5 k-mesh) and 48 s (192 k-points) on 16 vCPUs (Intel Xeon).", "Our DFT code, r²SCAN+rVV10 relaxation (12 atoms, 4×4×4 k-mesh, 7 steps): 1.9 min on 16 vCPUs (Intel Xeon).", "Our DFT code, r²SCAN+rVV10 single point with band energies, 2 runs (12 atoms, 80 k-points): 40 s (bands at 10 k-points) and 73 s (bands at 129 k-points) on 16 vCPUs (Intel Xeon).", "Our DFT code, r²SCAN+rVV10 single point with band energies (12 atoms, 80 k-points, bands at 5 k-points): 2.2 min on 4 vCPUs (Intel Xeon).", "Our DFT code, r²SCAN+rVV10+SOC single point with band energies (12 atoms, 36 k-points, bands at 9 k-points): 1.9 min on 16 vCPUs (Intel Xeon).", "Our DFT code, r²SCAN+rVV10+SOC single point with density of states (12 atoms, 4×4×4 k-mesh, 8×8×8 k-mesh for the density of states): 9.1 min on 16 vCPUs (Intel Xeon).", "Together these used 4.6 vCPU-hours."]}}